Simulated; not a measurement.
{"formula": "Mg3Ag2Ga9", "space_group": "Immm", "property": "electric field gradients and quadrupole couplings", "method": {"name": "r²SCAN", "program": "dft", "known_error": "In our tests on 74 crystals, 83 quadrupole couplings of various elements lay typically 10% from the measured ones, and within 25% four times in five, though small ones can be far off."}, "notes": ["The gradients are for atoms at rest. Vzz is the tensor's principal value of largest size. A coupling is the size of eQVzz/h, for the isotope's tabulated quadrupole moment Q (Stone, IAEA, INDC(NDS)-0833, 2021). A site's number counts its element's sites in the structure's order."], "caution": "Some of these results are doubtful; see the notes after them.", "structure": {"cell": {"a": 4.223, "b": 9.785, "c": 12.225}, "sites": [["Mg", "2a", 0, 0, 0], ["Mg", "4i", 0, 0, 0.2959], ["Ag", "4h", 0, 0.1725, 0.5], ["Ga", "2d", 0.5, 0, 0.5], ["Ga", "8l", 0, 0.2847, 0.1465], ["Ga", "8l", 0, 0.3729, 0.3485]], "relaxed_in": "r²SCAN", "starting_structure": "a calculated one from the Alexandria database"}, "values": {"sites": {"Mg1": {"Vzz_1e21_V_per_m2": 0.57, "asymmetry": 0.03, "isotope": "25Mg", "quadrupole_coupling_size_MHz": 2.73, "highest_NQR_line_MHz": 0.82}, "Mg2": {"Vzz_1e21_V_per_m2": 0.43, "asymmetry": 0.52, "isotope": "25Mg", "quadrupole_coupling_size_MHz": 2.05, "highest_NQR_line_MHz": 0.587}, "Ag": {"Vzz_1e21_V_per_m2": 2.33, "asymmetry": 0.26}, "Ga1": {"Vzz_1e21_V_per_m2": 1.97, "asymmetry": 0.63, "Vzz_axis": "along c", "isotope": "69Ga", "quadrupole_coupling_size_MHz": 8.14, "highest_NQR_line_MHz": 4.33}, "Ga2": {"Vzz_1e21_V_per_m2": 2.92, "asymmetry": 0.43, "Vzz_axis": "at 43° to its shortest bond (to Ga)", "isotope": "69Ga", "quadrupole_coupling_size_MHz": 12.1, "highest_NQR_line_MHz": 6.21}, "Ga3": {"Vzz_1e21_V_per_m2": -1.79, "asymmetry": 0.86, "Vzz_axis": "towards a neighbouring Ga", "isotope": "69Ga", "quadrupole_coupling_size_MHz": 7.39, "highest_NQR_line_MHz": 4.12}}}, "ground_state": {"method": "r²SCAN", "program": "dft", "energy_above_hull_meV_per_atom": 46, "magnetic_order": "none"}, "notes_on_the_results": {"notes": ["At Ga1, a coarser mesh of k-points changes the gradient by 9%.", "By Löwdin's projections, Ga1's p orbital along the axis of Vzz holds 0.82 electrons, and the two across it 0.90 each on average; Ga2's p orbital along the axis of Vzz holds 0.70 electrons, and the two across it 0.82 each on average; Ga3's p orbital along the axis of Vzz holds 0.83 electrons, and the two across it 0.87 each on average. These counts move charge from anions to cations, so they compare only between sites with like neighbours, and to about 0.03 electron. In our tests an imbalance of under 0.2 electron followed the gradient poorly.", "At Mg1, Mg2 and Ag, a coarser mesh of k-points may change the gradient by up to a quarter, or by 0.04 × 10²¹ V/m² where it is small.", "Where the asymmetry is near 1, Vzz's sign and axis say little."]}, "run_times": {"this_property": ["r²SCAN single point with electric field gradients, 2 runs (14 atoms): 13 s (375 k-points) and 22 s (768 k-points) on 16 vCPUs (AMD EPYC).", "r²SCAN single point (14 atoms, 375 k-points): 20 s on 16 vCPUs (AMD EPYC).", "Together these used 15 vCPU-minutes."]}}